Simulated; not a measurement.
{"formula": "Zr6GaC4", "space_group": "Cmcm", "property": "Bader charges", "method": {"name": "r²SCAN, with Bader's analysis of the density", "program": "our DFT code", "known_error": "In our tests on over 100 crystals, our DFT code's and VASP's mean charges of an element differed by 0.01 e in the median, and by about 0.3 e at most, in perchlorates, where our DFT code's match a calculation with all the electrons."}, "notes": ["Sites are numbered by element in the order of the structure's list, and are given only where an element's atoms differ by 0.05 e or more.", "A Bader charge is not an oxidation state: in a salt it's usually smaller, and in an alloy it also counts how the atoms share the space.", "Our own script averages the atoms' charges, and gives any maximum of the density on a bond between two like atoms of a non-metal or metalloid to those atoms.", "Electrons between the atoms, as in an electride, count as an atom's unless the density has a maximum there."], "caution": "The crystal's structure or ground state is in some doubt; see the notes after the results.", "values": {"mean_charges_e": {"Zr": 1.7, "Ga": -1.7, "C": -2.12}, "charges_of_unlike_sites_e": {"Zr1": 1.92, "Zr2": 1.24, "Zr3": 1.9, "Zr4": 1.61}, "mean_basin_volumes_Å3": {"Zr": 13.6, "Ga": 25.4, "C": 15.1}}, "structure": {"cell": {"a": 3.387, "b": 11.233, "c": 17.623}, "sites": [["Zr", "4a", 0, 0, 0], ["Zr", "4c", 0, 0.149, 0.25], ["Zr", "8f", 0, 0.2747, 0.578], ["Zr", "8f", 0, 0.4622, 0.1499], ["Ga", "4c", 0, 0.8391, 0.25], ["C", "8f", 0, 0.0892, 0.1226], ["C", "8f", 0, 0.3613, 0.0401]], "relaxed_in": "r²SCAN", "starting_structure": "a calculated one from the Alexandria database"}, "ground_state": {"method": "r²SCAN", "program": "our DFT code", "energy_above_hull_meV_per_atom": 0, "magnetic_order": "ferromagnetic", "kind_of_order_is_decided_in_this_method": false}, "notes_on_the_results": {"notes": ["The remaining notes are on the crystal's structure and ground state.", "The magnetic order is undecided, since no order with opposed spins was tried. DFT often gives a metal weak moments that the real one lacks, so this one's may not be real."]}, "run_times": {"this_property": ["Our DFT code, r²SCAN single point with Bader charges (22 atoms, 300 k-points, spin-polarised): 96 s on 16 vCPUs (AMD EPYC)."]}}